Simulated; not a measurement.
{"material": "amorphous SiO₂/largely crystalline HfO₂ with an oxide layer of 50% Ba and 50% Mg, at 10.9×10¹⁴ cations/cm²", "family": "thinner and thicker dipole layers between amorphous silica and largely crystalline hafnia", "design": {"dopant": "Ba", "codopant": "Mg", "share": 50, "cations": 12}, "added_cations_1e14_per_cm2": {"Ba": 5.44, "Mg": 5.44}, "method": "Learned potentials made this structure. NEP89 quenched the two films, and PET-MAD relaxed them, and then, with every mass set to 25 u, melted the middle of the stack at 5000 K, held it at 3200 K for 4.5 ps, cooled it to 1400 K in 9 ps and then to 100 K, and relaxed it. r²SCAN at 500 eV (PAW, Γ point, dipole correction) then relaxed it for up to 12 steps, towards 0.12 eV/Å. Atoms tagged 0 stayed where the potentials put them, and those tagged 2 moved as one body. The undoped stacks' and crystalline oxides' values were calculated beforehand in the DFT code, with the same PAW files. A threshold shift is the vacuum step of a blank, which is the same stack with a layer of HfO₂, less this stack's. The blank's layer has as many cations as this one. What HSE06 adds to the blank is taken from a blank with eight. No cell was tested for whether bonds still join the silica to the hafnia.", "check_against_measurements": "At this dose the method failed its check. With La, Al and Y, mean shifts from the blank were 0.37 V off, where predicting no shift gives 0.29, though the three came out in the measured order. From the stack with no layer, which wasn't the check's zero, they were 0.20 V off. The measured values were interpolated or scaled from other doses, and the other elements and quantities are unchecked at this one. No measured shift was compared for Ba. Measured with Mg alone, in other stacks: −0.2 V (Ritzenthaler et al., ICICDT 2015) and −0.5 V (Sato et al., VLSI Symposium 2008), both at unknown doses.", "limits": "There is no silicon channel, gate metal or fixed charge, and the layer was put at the interface by hand. The potentials have no explicit long-range electrostatics. PET-MAD's energies favour large dipoles more than r²SCAN's do, so it probably exaggerates differences between layers. The slab's free faces can set its gap. The melt's height is fixed by an assumed volume for each oxide, which the added thickness mostly repeats.", "note": "This is one small glass. Its step scatters from glass to glass by 0.6 to 1.2 V, depending on the layer, so only the mean of many is a prediction. A state's shares are as the DFT code divides it among the atoms, and another division would give other shares.", "zero_of_the_shifts": "The blank only adds HfO₂ to HfO₂, which should shift nothing, yet its vacuum step lies 0.41 ± 0.05 V from that of the stack with no layer, for an unknown cause. So the zero of these shifts is unsure by about that much, and those from the blank were mostly more negative than the measured ones.", "threshold_shift_of_all_cells_V": {"mean": -1.386, "standard_error": 0.094, "cells": 127, "mean_from_the_stack_with_no_layer": -0.976}, "r2SCAN": {"vacuum_step_hafnia_less_silica_eV": -0.353, "slab_gap_eV": 4.131, "highest_filled_state_shares": {"O": 0.94, "Si": 0.0, "Hf": 0.04, "Ba": 0.01, "Mg": 0.01}, "lowest_empty_state_shares": {"O": 0.63, "Si": 0.14, "Hf": 0.02, "Ba": 0.19, "Mg": 0.02}, "threshold_shift_V": -1.39, "largest_force_left_eV_per_angstrom": 0.107, "dopants": {"Ba": {"effective_coordination_number": 5.84, "oxygen_bond_angstrom": 2.731, "share_of_its_oxygens_on_Si": 0.66, "share_of_its_oxygens_on_Hf": 0.41}, "Mg": {"effective_coordination_number": 4.31, "oxygen_bond_angstrom": 2.019, "share_of_its_oxygens_on_Si": 0.58, "share_of_its_oxygens_on_Hf": 0.46}}, "Si_O_Si_bridges": 39, "oxygens_on_one_Si": 18, "O_O_bonds": 0}, "structure_from_the_learned_potentials": {"cell_angstrom": [10.5, 10.5, 30.0], "elements": "O O O O Si O O Si Si Si O O Si O O O O Si Si O O O O O Si Si O Si O O O O O Si Si Si O Si Si Si Si O O O O O O Si O O O O O O O O O O Si Si Si O O Si O O Si O O O Si O O O O O Hf O O Hf O O O O Hf O O O O O O O Hf O Hf O Hf O O Hf O O Hf Hf Hf Hf O Hf Hf O O Hf O O Hf O O O O O O Hf Hf O Hf O O O O O Hf Hf Hf O O Hf O Hf O O Hf O O O O Ba Mg Ba Ba O Ba Ba O O O Ba Mg O Mg O O Mg O O Mg O Mg O", "tags": "101101000001100010010001011001010111111110001101100101011110111010010001211112222122122111112211122211121112211212122121211121121212222212211222111111111111111111111111", "positions_angstrom": [[0.48, 8.25, 9.905], [8.428, 9.501, 7.484], [1.227, 2.465, 9.671], [10.321, 4.353, 12.774], [6.46, 1.243, 6.008], [4.643, 3.554, 13.187], [7.334, 5.438, 5.725], [0.918, 10.482, 6.522], [5.293, 10.36, 8.253], [8.407, 6.592, 6.183], [3.147, 2.494, 6.091], [7.68, 4.195, 16.702], [6.535, 3.032, 17.0], [2.041, 4.934, 6.061], [6.105, 4.55, 7.975], [6.341, 0.931, 7.6], [5.167, 0.142, 9.828], [0.314, 2.493, 8.335], [7.405, 8.448, 8.18], [1.593, 7.405, 15.294], [0.814, 1.424, 7.245], [8.409, 8.034, 5.353], [5.873, 8.886, 7.791], [4.553, 5.064, 10.27], [0.693, 5.272, 6.929], [5.969, 1.437, 10.463], [2.018, 0.009, 10.023], [3.574, 0.929, 6.136], [9.287, 2.164, 8.728], [5.556, 2.796, 9.703], [3.861, 0.274, 7.612], [5.279, 3.396, 16.051], [2.281, 0.068, 5.624], [0.749, 9.748, 9.337], [1.093, 8.158, 13.936], [9.193, 3.143, 12.982], [10.302, 9.094, 14.129], [1.11, 6.766, 9.648], [9.021, 1.463, 10.162], [6.199, 7.541, 14.672], [0.72, 5.498, 12.129], [7.872, 6.982, 7.676], [10.147, 10.115, 5.574], [5.003, 0.852, 5.338], [5.644, 1.387, 12.037], [0.211, 5.79, 10.592], [0.218, 3.897, 7.594], [4.242, 2.11, 12.658], [1.017, 1.32, 12.146], [9.927, 5.966, 6.158], [1.153, 6.205, 8.157], [4.413, 6.704, 12.156], [7.592, 0.254, 5.348], [2.299, 5.045, 12.027], [3.555, 4.084, 8.102], [3.574, 1.051, 13.657], [2.636, 6.853, 10.189], [3.341, 2.092, 11.236], [1.88, 1.488, 10.848], [6.264, 4.364, 6.343], [3.47, 5.88, 11.218], [9.954, 0.09, 9.965], [9.167, 2.351, 11.501], [4.898, 4.13, 9.015], [7.497, 0.961, 10.252], [6.743, 2.852, 5.893], [3.355, 4.049, 6.476], [9.694, 2.27, 14.255], [0.94, 9.397, 7.726], [4.732, 4.597, 5.788], [8.635, 9.6, 5.875], [7.486, 8.364, 9.788], [4.61, 9.483, 22.846], [5.877, 6.101, 18.893], [0.599, 6.929, 12.879], [6.019, 4.245, 20.785], [9.845, 4.383, 19.124], [7.379, 0.736, 24.606], [2.082, 9.481, 22.64], [0.839, 2.483, 24.229], [7.379, 7.739, 24.618], [8.564, 4.374, 20.937], [7.379, 4.232, 24.612], [4.936, 4.237, 24.655], [1.94, 8.548, 16.958], [4.936, 7.731, 24.657], [4.615, 2.485, 22.841], [8.253, 7.751, 20.919], [8.495, 6.041, 18.87], [2.463, 10.356, 16.343], [3.298, 4.182, 21.026], [0.031, 8.402, 17.562], [6.084, 2.484, 24.235], [9.858, 9.482, 22.849], [1.42, 2.147, 17.272], [3.012, 2.664, 18.595], [7.111, 2.57, 20.458], [4.937, 0.735, 24.657], [7.33, 5.992, 22.657], [6.083, 9.483, 24.238], [8.317, 9.57, 18.857], [3.333, 7.648, 20.937], [9.551, 0.751, 19.074], [0.834, 5.984, 24.231], [2.182, 2.534, 20.494], [1.985, 9.329, 20.596], [2.977, 0.677, 20.946], [3.496, 7.733, 23.126], [6.079, 5.984, 24.238], [0.762, 7.626, 20.851], [0.191, 9.766, 19.879], [8.743, 7.735, 23.14], [8.543, 0.784, 20.985], [7.329, 9.485, 22.653], [7.201, 5.857, 20.506], [4.613, 5.985, 22.838], [10.192, 4.237, 24.66], [0.741, 1.762, 19.38], [2.132, 7.736, 24.604], [8.61, 2.602, 19.066], [9.859, 5.987, 22.845], [1.888, 5.88, 20.502], [7.126, 9.656, 20.514], [0.774, 4.118, 20.54], [3.499, 4.234, 23.123], [1.905, 2.714, 15.5], [10.154, 1.036, 17.098], [2.086, 2.486, 22.64], [2.815, 9.076, 18.806], [2.133, 4.23, 24.597], [4.284, 7.442, 18.922], [3.501, 0.734, 23.124], [8.747, 4.235, 23.138], [10.192, 0.735, 24.658], [9.862, 2.487, 22.846], [0.838, 9.481, 24.23], [6.054, 0.88, 20.365], [8.75, 0.734, 23.135], [2.132, 0.731, 24.594], [7.299, 1.645, 16.596], [9.856, 7.826, 19.358], [2.083, 5.99, 22.644], [10.19, 7.732, 24.662], [7.335, 2.489, 22.651], [3.212, 5.73, 19.023], [4.699, 0.564, 18.186], [4.572, 4.275, 19.351], [8.958, 8.906, 11.888], [8.563, 9.66, 15.95], [0.095, 3.659, 17.398], [6.8, 5.824, 11.792], [4.427, 9.15, 11.945], [5.973, 2.981, 18.555], [7.756, 3.83, 13.228], [7.057, 7.569, 16.084], [3.278, 5.132, 15.323], [6.156, 4.032, 14.4], [3.696, 7.507, 17.035], [3.519, 9.925, 14.719], [7.154, 7.873, 13.344], [0.477, 6.094, 18.988], [9.096, 2.67, 16.249], [2.353, 8.988, 13.379], [5.077, 8.746, 14.626], [1.237, 1.669, 14.006], [5.73, 5.965, 14.522], [7.193, 6.049, 17.287], [5.64, 8.816, 19.545]]}, "structure_after_r2SCAN": {"cell_angstrom": [10.5, 10.5, 30.0], "elements": "O O O O Si O O Si Si Si O O Si O O O O Si Si O O O O O Si Si O Si O O O O O Si Si Si O Si Si Si Si O O O O O O Si O O O O O O O O O O Si Si Si O O Si O O Si O O O Si O O O O O Hf O O Hf O O O O Hf O O O O O O O Hf O Hf O Hf O O Hf O O Hf Hf Hf Hf O Hf Hf O O Hf O O Hf O O O O O O Hf Hf O Hf O O O O O Hf Hf Hf O O Hf O Hf O O Hf O O O O Ba Mg Ba Ba O Ba Ba O O O Ba Mg O Mg O O Mg O O Mg O Mg O", "tags": "101101000001100010010001011001010111111110001101100101011110111010010001211112222122122111112211122211121112211212122121211121121212222212211222111111111111111111111111", "positions_angstrom": [[0.481, 8.189, 9.902], [8.428, 9.501, 7.484], [1.253, 2.407, 9.667], [10.339, 4.287, 12.804], [6.46, 1.243, 6.008], [4.547, 3.334, 13.296], [7.334, 5.438, 5.725], [0.918, 10.482, 6.522], [5.293, 10.36, 8.253], [8.407, 6.592, 6.183], [3.147, 2.494, 6.091], [7.927, 3.564, 16.71], [6.72, 2.436, 16.874], [2.041, 4.934, 6.061], [6.105, 4.55, 7.975], [6.341, 0.931, 7.6], [5.18, 0.135, 9.826], [0.314, 2.493, 8.335], [7.405, 8.448, 8.18], [1.64, 7.206, 15.028], [0.814, 1.424, 7.245], [8.409, 8.034, 5.353], [5.873, 8.886, 7.791], [4.534, 4.983, 10.312], [0.693, 5.272, 6.929], [6.015, 1.438, 10.395], [2.051, -0.057, 9.942], [3.574, 0.929, 6.136], [9.287, 2.164, 8.728], [5.552, 2.77, 9.631], [3.861, 0.274, 7.612], [5.478, 3.038, 16.023], [2.281, 0.068, 5.624], [0.762, 9.69, 9.329], [1.257, 8.103, 13.734], [9.236, 3.02, 12.952], [10.635, 9.282, 13.962], [1.126, 6.708, 9.663], [9.049, 1.404, 10.128], [6.228, 7.18, 14.726], [0.715, 5.445, 12.13], [7.872, 6.982, 7.676], [10.147, 10.115, 5.574], [5.003, 0.852, 5.338], [5.792, 1.474, 11.969], [0.248, 5.672, 10.567], [0.218, 3.897, 7.594], [4.314, 1.895, 12.664], [0.993, 1.089, 12.061], [9.927, 5.966, 6.158], [1.153, 6.205, 8.157], [4.523, 6.688, 12.1], [7.592, 0.254, 5.348], [2.32, 5.09, 12.111], [3.555, 4.084, 8.102], [4.026, 0.632, 13.575], [2.65, 6.792, 10.185], [3.354, 1.929, 11.292], [1.903, 1.369, 10.82], [6.264, 4.364, 6.343], [3.494, 5.881, 11.25], [9.95, 0.019, 9.918], [9.221, 2.312, 11.442], [4.898, 4.13, 9.015], [7.524, 0.92, 10.174], [6.743, 2.852, 5.893], [3.355, 4.049, 6.476], [9.654, 2.001, 14.132], [0.94, 9.397, 7.726], [4.732, 4.597, 5.788], [8.635, 9.6, 5.875], [7.489, 8.372, 9.791], [4.802, 8.703, 22.664], [6.031, 5.348, 18.762], [0.488, 6.954, 12.744], [6.223, 3.478, 20.639], [10.016, 3.647, 18.903], [7.571, -0.043, 24.424], [2.273, 8.701, 22.458], [1.031, 1.703, 24.046], [7.57, 6.959, 24.435], [8.761, 3.618, 20.744], [7.57, 3.452, 24.43], [5.127, 3.457, 24.472], [2.101, 7.955, 16.841], [5.127, 6.951, 24.475], [4.806, 1.705, 22.659], [8.456, 6.996, 20.76], [8.682, 5.346, 18.726], [2.606, 9.853, 16.382], [3.492, 3.404, 20.839], [0.228, 7.682, 17.432], [6.276, 1.704, 24.052], [10.049, 8.703, 22.667], [1.637, 1.284, 17.063], [3.232, 1.891, 18.38], [7.32, 1.807, 20.288], [5.129, -0.044, 24.475], [7.522, 5.212, 22.475], [6.274, 8.703, 24.056], [8.495, 8.84, 18.663], [3.53, 6.871, 20.733], [9.769, -0.017, 18.937], [1.025, 5.204, 24.048], [2.409, 1.74, 20.28], [2.172, 8.564, 20.434], [3.194, -0.103, 20.781], [3.688, 6.954, 22.944], [6.27, 5.204, 24.056], [0.976, 6.829, 20.684], [0.353, 8.965, 19.778], [8.935, 6.955, 22.957], [8.746, 0.016, 20.806], [7.52, 8.705, 22.471], [7.389, 5.091, 20.357], [4.804, 5.206, 22.656], [10.383, 3.457, 24.477], [1.027, 0.854, 19.172], [2.324, 6.957, 24.422], [8.837, 1.828, 18.899], [10.051, 5.207, 22.663], [2.072, 5.071, 20.316], [7.323, 8.882, 20.333], [0.974, 3.295, 20.27], [3.69, 3.455, 22.94], [1.9, 1.846, 15.247], [10.268, 0.306, 16.917], [2.277, 1.706, 22.458], [3.05, 8.386, 18.656], [2.324, 3.451, 24.415], [4.431, 6.692, 18.756], [3.692, -0.046, 22.941], [8.938, 3.456, 22.955], [10.384, -0.045, 24.475], [10.053, 1.707, 22.663], [1.029, 8.701, 24.048], [6.271, 0.113, 20.186], [8.941, -0.045, 22.952], [2.324, -0.048, 24.412], [7.404, 1.052, 16.348], [10.055, 7.048, 19.223], [2.274, 5.21, 22.462], [10.382, 6.952, 24.479], [7.526, 1.71, 22.469], [3.398, 4.954, 18.839], [4.969, -0.191, 18.008], [4.785, 3.536, 19.188], [8.989, 8.803, 11.836], [8.671, 9.025, 15.878], [0.325, 2.893, 17.252], [6.828, 5.638, 11.834], [4.922, 9.088, 12.052], [6.184, 2.229, 18.419], [7.794, 3.684, 13.201], [7.097, 7.017, 16.119], [3.214, 4.462, 15.361], [6.188, 3.737, 14.343], [3.694, 6.716, 16.877], [3.624, 9.643, 14.687], [7.241, 7.678, 13.456], [0.673, 5.336, 18.798], [9.264, 2.051, 16.166], [2.584, 8.791, 13.182], [5.166, 8.426, 14.816], [0.823, 0.848, 13.922], [5.758, 5.655, 14.374], [7.347, 5.417, 17.207], [5.848, 8.031, 19.362]]}, "run_times": ["melt and quench of 2 cells with the learned potential PET-MAD, 64 runs (168 atoms): 2,081 to 5,093 s each on 4 vCPUs (AMD EPYC, Intel Xeon).", "r²SCAN relaxation, 127 runs (168 atoms): 87 to 958 s each on 16 vCPUs (AMD EPYC, Intel Xeon).", "HSE06 single point, 4 runs (168 atoms): 447 to 773 s each on 16 vCPUs (AMD EPYC, Intel Xeon)."]}